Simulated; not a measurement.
{"formula": "WMo2S6", "space_group": "P3m1", "property": "lattice thermal conductivity", "of": {"temperature_K": 300}, "method": {"name": "harmonic phonons by finite displacements in r²SCAN+rVV10", "program": "Our DFT code for the forces and phonopy 4.13 for the interpolation, with our own scripts for the force constants and sums", "known_error": "In our tests of r²SCAN, 11 of 136 crystals with a measured structure had an imaginary mode, and in 7 crystals whose lowest mode was at 20i to 73i cm⁻¹, VASP's lay within 9 cm⁻¹ of it."}, "notes": ["The values leave out spin–orbit coupling."], "caution": "Some of these results are doubtful; see the notes after them.", "values": {"conductivity_W_per_m_K": null}, "structure": {"cell": {"a": 3.171, "c": 19.266}, "sites": [["W", "1a", 0, 0, 0], ["Mo", "1a", 0, 0, 0.3538], ["Mo", "1b", "1/3", "2/3", 0.6765], ["S", "1a", 0, 0, 0.5958], ["S", "1a", 0, 0, 0.7573], ["S", "1b", "1/3", "2/3", 0.0811], ["S", "1b", "1/3", "2/3", 0.273], ["S", "1b", "1/3", "2/3", 0.4346], ["S", "1b", "1/3", "2/3", 0.9189]], "relaxed_in": "r²SCAN+rVV10", "starting_structure": "a calculated one from the Alexandria database"}, "ground_state": {"method": "r²SCAN+rVV10", "program": "our DFT code", "energy_above_hull_meV_per_atom": 8, "magnetic_order": "none"}, "notes_on_the_results": {"notes": ["No conductivity was calculated, since the Boltzmann equation needs every phonon to be real.", "There are imaginary modes at 1 of the 8 wavevectors that were calculated. The lowest calculated mode is 11i cm⁻¹ at A. It has 35% of its kinetic energy on Mo, 34% on S and 31% on W, and moves the atoms mostly perpendicular to c. So the crystal would probably distort at 0 K, unless zero-point motion prevents it. Heat can make such a structure stable, which harmonic phonons can't show.", "The remaining notes are on the crystal's structure and ground state.", "At its size, the gap in r²SCAN+rVV10 is typically 20 to 40% too narrow, by our tests, and can be under half the real one."]}, "run_times": {"this_property": ["Our DFT code, r²SCAN+rVV10 single point (9 atoms, 216 k-points): 13 s on 4 vCPUs (AMD EPYC).", "Our DFT code, r²SCAN+rVV10 single point, 106 runs: from 6 s (9 atoms, 216 k-points) to 61 s (54 atoms, 36 k-points) on 16 vCPUs (AMD EPYC), summing to 48 min.", "Our DFT code, r²SCAN DFPT permittivity and Born charges with their ground state (9 atoms, 144 k-points, further k-points of its own for the field's response): 19 s on 16 vCPUs (AMD EPYC).", "phonopy, phonon spectrum and thermal properties from given force constants (9 atoms): 3 s on 4 vCPUs (AMD EPYC).", "phonopy, phonon density of states from given force constants (9 atoms): 2 s on 4 vCPUs (AMD EPYC).", "Together these used 13 vCPU-hours."]}}